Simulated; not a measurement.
{"formula": "MgVNi14", "space_group": "P4/mmm", "property": "magnetocrystalline anisotropy and orbital moments", "method": {"name": "r²SCAN with spin–orbit coupling, in the projected form, by second variation, summed by tetrahedra, without the spins' canting", "program": "dft", "known_error": "On 20 ferromagnetic metals in our tests, given their measured structures and orders, it had the measured easy direction for 16 and the anisotropy constant within a factor of two for 10, but another order can reverse its sign. r²SCAN has no unique form for spins that can tilt. On 60 random magnets with small cells, in the DFT code but with smearing, older PAW data and coarser k-meshes, the spin–orbit part in its multicollinear form, which we trust less, differed from the projected form's by a median of 21%, and had the other sign for 6."}, "notes": ["The anisotropy field is 2K/M, the magnetic hardness is √(K/μ₀M²), and the bound on the energy product is for a coercivity as large as that field.", "The anisotropy is for 0 K, and includes the dipolar energy. We haven't tested the orbital moments against measurements.", "The remaining notes are on the crystal's structure and ground state.", "r²SCAN can give a metal moments that are too large, or that the real one lacks, and can choose the wrong order."], "values": {"anisotropy_constant_MJ_per_m3": 0.39, "anisotropy_energy_meV_per_magnetic_atom": 0.032, "easy_axis": "c", "direction_is_clear_of_the_k_point_error": true, "anisotropy_field_T": 2.0, "magnetic_hardness_parameter": 1.46, "bound_on_the_energy_product_kJ_per_m3": 46, "spin_magnetisation_T": 0.48, "orbital_moments_μB": {"spins along c": {"V": -0.015, "Ni1": 0.083, "Ni2": 0.083, "Ni3": 0.043, "Ni4": 0.016, "Ni5": 0.039}, "spins along a": {"V": -0.008, "Ni1": 0.086, "Ni2": 0.079, "Ni3": 0.049, "Ni4": 0.022, "Ni5": 0.035}}}, "structure": {"cell": {"a": 4.98, "c": 7.026}, "sites": [["Mg", "1a", 0, 0, 0], ["V", "1c", 0.5, 0.5, 0], ["Ni", "1b", 0, 0, 0.5], ["Ni", "1d", 0.5, 0.5, 0.5], ["Ni", "2e", 0, 0.5, 0.5], ["Ni", "2f", 0, 0.5, 0], ["Ni", "8r", 0.2539, 0.2539, 0.2559]], "relaxed_in": "r²SCAN", "starting_structure": "a calculated one from the Alexandria database"}, "ground_state": {"method": "r²SCAN", "program": "dft", "energy_above_hull_meV_per_atom": 39, "magnetic_order": "ferrimagnetic"}, "notes_on_the_results": {"notes": ["In the calculated order, spins are parallel out to 2.48 Å, and opposed in all of the Ni5–V pairs at 2.50 Å and in none of the Ni5–Ni5 pairs at 2.53 Å. That leaves out the Ni atoms with smaller moments. An element's sites are numbered as they come in the structure. The real crystal's pattern can be another.", "Spin–orbit coupling is added to the collinear state by second variation. In r²SCAN the spin moments within atomic spheres are V −0.63, Ni1 0.82, Ni2 1.01, Ni3 0.76, Ni4 0.34, Ni5 0.59 μB. The magnetic atoms are taken to be those of V, Ni1, Ni2, Ni3 and Ni5.", "The easy axis is c. Spins at right angles to it, along a, cost 0.0323 meV per magnetic atom more, so K = 0.386 MJ/m³, to within about 0.050 from the k-points and how they are summed.", "In meV per magnetic atom, the energy along a less that along c is made of +0.0265 from spin–orbit coupling in second variation with smearing, +0.0084 from removing the smearing and −0.0025 from the dipolar fields between the atoms (without a sample's shape). Half the change in each element's spin–orbit energy is Mg +0.0000, V +0.0005, Ni +0.0260. That splits what two elements cause together equally between them, and would add up to the first part if second order were exact.", "Orbital moments are means over a site's atoms, projected on orthogonalised (Löwdin) atomic orbitals, in second variation, and positive where parallel to the atom's spin.", "The dipolar part is summed over the spin density of the run without spin–orbit coupling. It leaves out each atom's field on itself, taking an atom to be all the points that lie nearest to it.", "In its projected form, r²SCAN sees the spin density only along the direction that is being tested, so a tilt of the spins away from that direction has no exchange field. Symmetry lets the spins cant when they lie along some of these directions. The projected form leaves out the energy of that canting, which can exceed the whole anisotropy, and reverse its sign.", "The finest k-mesh has 1,728 points. The directions' energies are summed on it by tetrahedra, which have no smearing but converge more slowly with the k-mesh. The density, the spin and orbital moments and the elements' shares have a Gaussian smearing of 0.1 eV. The PAW data and the cutoff, of 528 eV, are the defaults of the DFT code."]}, "run_times": {"this_property": ["r²SCAN single point (16 atoms, 216 k-points, spin-polarised): 16 s on 8 vCPUs (Intel Xeon).", "NumPy and SciPy, dipolar sum over the spin density: 4 s on 8 vCPUs (Intel Xeon).", "r²SCAN single point with force-theorem magnetic anisotropy, continued from the converged state (16 atoms, 216 k-points, 1,728-point k-mesh for the non-self-consistent bands, spin-polarised): 2.8 min on 8 vCPUs (Intel Xeon).", "Together these used 25 vCPU-minutes."]}}